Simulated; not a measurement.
{"material": "Y3SnC", "space_group": "Pm-3m (221)", "method": "Plane-wave PAW DFT in our DFT code, on a perfect, fully ordered crystal, which may really be disordered, or stable only at another pressure or temperature. The main method, r²SCAN, relaxed it at 0 K within its space group, and searched its primitive cell for a lower electronic or magnetic state. Its Fermi surface is in r²SCAN, PBEsol, LAK (the meta-GGA of Lebeda, Aschebrock and Kümmel), HSE06 and r²SCAN with spin–orbit coupling, all from that structure and any moments, with no further search. Spin–orbit coupling is left out unless it's named. The interpolated bands were cut into sheets at a row of energies, for a thermal mean at 295 K, and Chambers's formula was summed over the electrons' semiclassical orbits on them, without magnetic breakdown. Except in any section on phonons, the scattering isn't calculated. Every state is assumed to have either the same mean free path λ or the same relaxation time, whose size then cancels from the weak-field Hall coefficient.", "definitions": "The Hall tensor R is that of E = (R B) × J, and is negative for electrons. Its mean is a third of its trace. The Hall density is 1/|eR|, from that mean, and counts the carriers only for a single round pocket. ρλ is the resistivity times an equal path, and its mean is that of the mean conductivity. The Hall mobility is the size of the mean R over the mean resistivity, so in an anisotropic metal it mixes directions. It's left out where the anisotropy is extreme, or puts it above the mobility for every choice of axes. The ballistic conductance is per area of the named plane. x lies along a, y in the plane of a and b, and z at right angles to both.", "tests": "Our tests, as shares of a Hall tensor's largest component (or of 0.5e-10 m³/C, if that is more), for assumed scattering: in the main method, finer meshes and sheets moved about 4,000 metals' tensors at 0 K by a median 0.3%, about one in 100 by over 10%, and the worst by 56%. Our own sum over the triangles stands in for the orbits where the usual sheets failed, where ρλ differs over tenfold between directions, or where the tensors at 0 and 295 K lie very far apart. In PBEsol, VASP with BoltzTraP2 repeated 131 cells of up to 8 atoms within a median 2.5% for equal paths and 5% for equal times, though a tenth were over about 20% off, and the worst 73%. The finer settings moved the mean transverse magnetoresistance at 100 T nm by a median 0.3% of itself and up to 20%, where it's over 0.001%. HSE06's k-mesh is twice as coarse as the others', and neither it nor the phonons' meshes were tested.", "lab_check": "Our Hall coefficients missed their lab check, which was fixed beforehand for equal paths. In 15 nonmagnetic compounds at room temperature, two of them silicides and none an aluminide, the main method's differed from the measured ones by a median 59%, with one sign wrong, and 5 of 14 elements' signs were wrong too. For equal times the compounds' differed by 57%, with no sign wrong. With the phonons' own scattering they differed by 39%, with no sign wrong, in the 14 that gave a value. Most of the measurements are of films or were read off figures, and three doubtful ones were left out. Other studies of three of our worst misses, which we looked for only afterwards, differ from those used by up to tenfold and lie nearer to ours, so these figures may overstate our errors up to twofold.", "series": ["Crystals in Pm-3m with 1 C, 1 Sn and 3 X in the primitive cell: Hall coefficients", "Crystals in Pm-3m with 1 C, 3 Y and 1 X in the primitive cell: Hall coefficients"], "doubts": ["Some of these results are doubtful; see the notes after them."], "with_the_phonons'_scattering": "Its phonons weren't calculated, so its stability is unchecked too.", "Hall_coefficient_at_295_K_for_assumed_scattering_1e-10_m3_C": {"r²SCAN": {"equal_mean_free_paths": -6.89, "equal_relaxation_times": -6.47}, "PBEsol": {"equal_mean_free_paths": -6.25, "equal_relaxation_times": -6.04}, "LAK": {"equal_mean_free_paths": -5.89, "equal_relaxation_times": -5.75}, "HSE06": {"equal_mean_free_paths": -7.47, "equal_relaxation_times": -7.44}, "r²SCAN with spin–orbit coupling": {"equal_mean_free_paths": -6.97, "equal_relaxation_times": -6.47}}, "its_mean_for_equal_paths": {"sign": "All 5 methods with a value have it negative, though they share that assumption.", "range_across_methods_1e-10_m3_C": 1.58, "as_percent_of_their_mean_size": 24.0}, "from_that_mean": {"r²SCAN": {"sign": "as of electrons", "Hall_density_1e22_per_cm3": 0.906, "Hall_density_per_atom": 0.212, "Hall_mobility_for_each_nm_of_path_cm2_V_s": 3.05}, "PBEsol": {"sign": "as of electrons", "Hall_density_1e22_per_cm3": 0.998, "Hall_density_per_atom": 0.233, "Hall_mobility_for_each_nm_of_path_cm2_V_s": 2.71}, "LAK": {"sign": "as of electrons", "Hall_density_1e22_per_cm3": 1.06, "Hall_density_per_atom": 0.247, "Hall_mobility_for_each_nm_of_path_cm2_V_s": 2.58}, "HSE06": {"sign": "as of electrons", "Hall_density_1e22_per_cm3": 0.836, "Hall_density_per_atom": 0.195, "Hall_mobility_for_each_nm_of_path_cm2_V_s": 3.4}, "r²SCAN with spin–orbit coupling": {"sign": "as of electrons", "Hall_density_1e22_per_cm3": 0.895, "Hall_density_per_atom": 0.209, "Hall_mobility_for_each_nm_of_path_cm2_V_s": 3.09}}, "by_band_in_r²SCAN_for_equal_paths": {"about": "The bands near the Fermi level, upwards in energy, but for those with next to no part. Two that a screw axis sticks together on a face of the zone count as one.", "bands": [{"percent_of_the_conductivity": 51.7, "part_of_the_mean_Hall_coefficient_1e-10_m3_C": -2.13}, {"percent_of_the_conductivity": 46.0, "part_of_the_mean_Hall_coefficient_1e-10_m3_C": -3.23}, {"percent_of_the_conductivity": 2.3, "part_of_the_mean_Hall_coefficient_1e-10_m3_C": -1.52}]}, "magnetoresistance": {"about": "The rise of the resistivity in a field, in % and to no finer than 0.001, for equal paths. It depends only on the field times the path. A mean is over fields and currents along x, y and z. These values have no lab check.", "transverse_mean": {"r²SCAN": {"100 T nm": 0.5, "1000 T nm": 14.0}, "PBEsol": {"100 T nm": 0.42, "1000 T nm": 12.0}, "LAK": {"100 T nm": 0.38, "1000 T nm": 15.0}, "HSE06": {"100 T nm": 0.5, "1000 T nm": 16.0}, "r²SCAN with spin–orbit coupling": {"100 T nm": 0.42, "1000 T nm": 14.0}}, "longitudinal_mean": {"r²SCAN": {"100 T nm": 0.091, "1000 T nm": 1.9}, "PBEsol": {"100 T nm": 0.082, "1000 T nm": 1.6}, "LAK": {"100 T nm": 0.073, "1000 T nm": 2.4}, "HSE06": {"100 T nm": 0.086, "1000 T nm": 1.8}, "r²SCAN with spin–orbit coupling": {"100 T nm": 0.062, "1000 T nm": 1.8}}}, "Fermi_surface": {"r²SCAN": {"rho_lambda_1e-16_ohm_m2": 22.6, "mean_speed_1e5_m_s": 4.55, "ballistic_conductance_1e15_S_m2": {"(001)": 0.352, "(110)": 0.324, "(111)": 0.319}}, "PBEsol": {"rho_lambda_1e-16_ohm_m2": 23.1, "mean_speed_1e5_m_s": 4.39, "ballistic_conductance_1e15_S_m2": {"(001)": 0.341, "(110)": 0.318, "(111)": 0.315}}, "LAK": {"rho_lambda_1e-16_ohm_m2": 22.8, "mean_speed_1e5_m_s": 4.55, "ballistic_conductance_1e15_S_m2": {"(001)": 0.351, "(110)": 0.317, "(111)": 0.313}}, "HSE06": {"rho_lambda_1e-16_ohm_m2": 22.0, "mean_speed_1e5_m_s": 5.05, "ballistic_conductance_1e15_S_m2": {"(001)": 0.362, "(110)": 0.331, "(111)": 0.327}}, "r²SCAN with spin–orbit coupling": {"rho_lambda_1e-16_ohm_m2": 22.5, "mean_speed_1e5_m_s": 4.53, "ballistic_conductance_1e15_S_m2": {"(001)": 0.353, "(110)": 0.324, "(111)": 0.319}}}, "at_0_K": {"Hall_coefficient_1e-10_m3_C": {"r²SCAN": {"equal_mean_free_paths": -7.17, "equal_relaxation_times": -6.36}}, "largest_change_of_a_component_with_finer_meshes_and_sheets_in_r²SCAN": {"equal_mean_free_paths": {"1e-10_m3_C": 0.006, "percent_of_the_largest_component": 0.1}, "equal_relaxation_times": {"1e-10_m3_C": 0.009, "percent_of_the_largest_component": 0.1}}}, "copper_calculated_likewise": {"Hall_coefficient_at_295_K_1e-10_m3_C": {"with_the_phonons'_scattering": {"r²SCAN": -0.399, "PBEsol": -0.389, "RPBE": -0.477}, "equal_mean_free_paths": {"r²SCAN": -0.357, "PBEsol": -0.358, "LAK": -0.35, "HSE06": -0.375}, "equal_relaxation_times": {"r²SCAN": -0.452, "PBEsol": -0.453, "LAK": -0.444, "HSE06": -0.472}}, "transverse_magnetoresistance_at_100_T_nm_percent": {"r²SCAN": 0.027, "PBEsol": 0.027, "LAK": 0.027, "HSE06": 0.028}}, "structure_in_r²SCAN": {"conventional_cell": {"lengths_A": [4.8869, 4.8869, 4.8869], "angles_deg": [90.0, 90.0, 90.0]}, "primitive_vectors_A": [[4.8869, 0.0, 0.0], [0.0, 4.8869, 0.0], [0.0, 0.0, 4.8869]], "fractional_sites": [["Y", 0.0, 0.5, 0.5], ["Y", 0.5, 0.0, 0.5], ["Y", 0.5, 0.5, 0.0], ["Sn", 0.0, 0.0, 0.0], ["C", 0.5, 0.5, 0.5]]}, "notes_on_the_results": {"doubts": ["In HSE06 the program warned of a possible lower state, with a gap or unpaired spins, though true metals can get that warning too. None was searched for."]}, "run_times": ["r²SCAN relaxation of the crystal, with a search for lower electronic states, in our DFT code (5 atoms): 55 s on 32 vCPUs (Intel Xeon).", "r²SCAN Fermi sheets at 295 K, with their orbits in a magnetic field, in our DFT code (5 atoms): 69 s on 16 vCPUs (Intel Xeon).", "r²SCAN Fermi sheets at 0 K, with their orbits in a magnetic field, in our DFT code, 2 runs (5 atoms): 8 to 11 s each on 16 vCPUs (AMD EPYC, AMD EPYC 9755).", "PBEsol Fermi sheets at 295 K, with their orbits in a magnetic field, in our DFT code (5 atoms): 39 s on 16 vCPUs (Intel Xeon).", "LAK Fermi sheets at 295 K, with their orbits in a magnetic field, in our DFT code (5 atoms): 35 s on 16 vCPUs (AMD EPYC).", "HSE06 Fermi sheets at 295 K, with their orbits in a magnetic field, in our DFT code (5 atoms): 36 s on 16 vCPUs (AMD EPYC).", "r²SCAN with spin–orbit coupling Fermi sheets at 295 K, with their orbits in a magnetic field, in our DFT code (5 atoms): 30 s on 16 vCPUs (Intel Xeon)."]}